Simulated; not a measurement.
{"reaction": "LaBr3 + H2O → LaBr2(OH) + HBr", "what": "Exchange of Br in lanthanum tribromide with H2O, in the gas", "ligands": {"OH": "hydroxo"}, "about": "Each species is calculated as one uncharged molecule in vacuum, in its lowest form found, whatever its form in a real solid, liquid or vapour. Molecules are chosen to fill series, and some have never been made.", "series": ["Exchange of Br in MBr3 with H2O, in the gas", "Exchange of X in LaX3 with H2O, in the gas"], "method": {"program": "The DFT code, in Gaussian basis sets, with all electrons and scalar relativity (X2C).", "structures": "Shapes, conformers and spins were searched with the learned potential OrbMol-v2. The lowest few of each spin were then relaxed in PBE0-D3(BJ), which also gave the harmonic vibrations. That used x2c-TZVPPall on C and H, and the energies' basis on other atoms.", "energies": "Single points on those structures, each with a search for lower electronic states, in x2c-TZVPPall (quadruple zeta from K on) with added diffuse functions, and with no counterpoise correction. Open shells are unrestricted, and so is a singlet where that lowers it. Each species has the spin that is lowest in ωB97M-V, which is the main method. ωB97M(2) is a double hybrid.", "CCSD(T)": "On restricted Hartree–Fock orbitals, in x2c-TZVPPall, plus MP2's change on going to x2c-QZVPPall with added diffuse functions. Hf to Hg instead have cc-pwCVTZ-PP and cc-pwCVQZ-PP, with core potentials. The valence is correlated, with any shells just under it, and the rest is frozen. It isn't extrapolated to a complete basis.", "thermal_terms": "An ideal gas at 1 bar, of rigid rotors with PBE0-D3(BJ)'s unscaled harmonic vibrations. The entropy of modes under about 100 cm⁻¹ is damped by Grimme's formula. Only one conformer counts, so entropies and free energies of floppy molecules are rough. All the methods share these terms, and the spin–orbit shift.", "charges_and_bond_orders": "Intrinsic charges and spin populations come from the DFT code's own form of intrinsic atomic orbitals, and bond orders are Wiberg–Mayer indices in similar orbitals.", "spin_orbit_coupling": "Its shift is that of self-consistent two-component PBE0, in a triple-zeta basis with spin–orbit core potentials on heavy atoms. A light degenerate radical has its first-order lowering instead, and a free F, Cl or Br atom has its hydride's shift plus that lowering (an atom's from the DFT code's built-in PBE atom)."}, "check_against_measurements": "This reaction counts as unchecked, as the check had too few cases like it. On 30 measured exchange enthalpies (nearly all the mean, per ligand, of replacing all of a centre's halides, methyls or hydrides with HF or water), ωB97M-V is off by a mean of 5 kJ/mol (11%), and passes the marks that were set beforehand.", "check_of_the_search": "Of 139 random reactions that were searched again, with 2.5 times the effort and other random starts, 0 of 263 species and 2 of 32 saddles came out over 4 kJ/mol lower. The largest fall in a barrier was 41 kJ/mol (13%). The reaction enthalpies moved by a mean of 0.1 kJ/mol (0.04%). That leaves out 1 whose repeat hadn't ended.", "products_less_reactants": {"enthalpy_at_298_K_kJ_per_mol": {"ωB97M-V": 38.5, "PBE0-D3(BJ)": 47.3, "r²SCAN-D4": 43.4, "ωB97M(2)": 44.1, "CCSD(T)": 44.7}, "agreement": "The 5 values agree on its sign. They span 9 kJ/mol, or 23% of ωB97M-V's.", "its_parts_kJ_per_mol": {"ωB97M-V electronic energy": 49.6, "spin–orbit shift": 0.2, "PBE0-D3(BJ) zero-point energy": -10.8, "heating to 298 K": -0.4}, "PBE0-D3(BJ)_entropy_at_298_K_J_per_mol_K": 15, "ωB97M-V_Gibbs_energy_at_1_bar_kJ_per_mol": {"298 K": 34, "500 K": 30, "700 K": 25}, "D3(BJ)_dispersion's_part_of_PBE0's_value_kJ_per_mol": 1.9}, "barrier": {"path": "One step, in the reactant's spin, in which one molecule of the co-reactant binds to the centre, and passes a hydrogen to the leaving ligand's donor atom. No other mechanism was searched, and one may be faster. Any complex of the two reactants isn't calculated here. Where a Lewis acid meets a base such as NH3 or H2O, the barrier from their complex can be higher by 100 kJ/mol or more.", "no_result": "The learned potential OrbMol-v2 found a saddle point, but neither PBE0-D3(BJ) nor ωB97M-V gave one from it that joins these reactants and products. That doesn't show that there is none."}, "species": [{"species": "LaBr3", "name": "lanthanum tribromide", "formula": "Br3La", "spin": "singlet", "starts_relaxed": {"by the learned potential": 16, "by DFT, until clearly higher": 3}, "in_PBE0-D3(BJ)": {"bonds_to_the_centre": [{"ligand": "Br", "count": 3, "distances_Å": {"La–Br": 2.726}, "bond_order": 1.05, "relaxed_force_constant_N_per_m": 140, "ligand's_intrinsic_charge_e": -0.37}], "angles_degrees": {"Br–La–Br": [119]}, "centre's_charge_e": {"intrinsic": 1.11, "Bader": 2.03}, "dipole_moment_D": 1.43, "highest_filled_level_eV": -8.4, "orbital_gap_eV": 5.7, "zero_point_energy_kJ_per_mol": 4.6, "entropy_at_298_K_J_per_mol_K": 381, "strongest_harmonic_infrared_bands_[cm⁻¹,km/mol]": [[193, 1], [239, 174]], "atoms_Å": "La 0.000 0.000 0.000; Br 0.609 1.445 -2.230; Br 1.995 -0.706 1.716; Br -2.405 -1.272 0.158"}}, {"species": "H2O", "name": "water", "formula": "H2O", "smiles": "O", "spin": "singlet"}, {"species": "LaBr2(OH)", "name": "dibromo(hydroxo)lanthanum", "formula": "HBr2LaO", "spin": "singlet", "starts_relaxed": {"by the learned potential": 24, "by DFT, until clearly higher": 3}, "in_PBE0-D3(BJ)": {"bonds_to_the_centre": [{"ligand": "Br", "count": 2, "distances_Å": {"La–Br": 2.767}, "bond_order": 0.95, "relaxed_force_constant_N_per_m": 126, "ligand's_intrinsic_charge_e": -0.44}, {"ligand": "OH", "count": 1, "distances_Å": {"La–O": 2.077}, "bond_order": 1.17, "relaxed_force_constant_N_per_m": 291, "ligand's_intrinsic_charge_e": -0.34}], "angles_degrees": {"Br–La–Br": [122], "Br–La–O": [116]}, "centre's_charge_e": {"intrinsic": 1.21, "Bader": 2.11}, "dipole_moment_D": 4.28, "highest_filled_level_eV": -7.87, "orbital_gap_eV": 5.7, "zero_point_energy_kJ_per_mol": 34.6, "entropy_at_298_K_J_per_mol_K": 387, "strongest_harmonic_infrared_bands_[cm⁻¹,km/mol]": [[230, 62], [261, 181], [401, 156], [592, 226], [3943, 185]], "atoms_Å": "La 0.000 0.000 0.000; Br -0.559 1.475 -2.274; Br 2.599 -0.637 0.709; O -1.366 0.158 1.557; H -1.959 0.312 2.290"}}, {"species": "HBr", "name": "hydrogen bromide", "formula": "HBr", "smiles": "Br", "spin": "singlet"}], "run_times": ["search over shapes, conformers and spins, with the learned potential OrbMol-v2, 4 runs (2 to 5 atoms): 10 to 31 s each on 4 vCPUs (AMD EPYC).", "PBE0-D3(BJ) relaxations and vibrations, in the DFT code, 4 runs (2 to 5 atoms): 6 to 968 s each on 4 vCPUs (AMD EPYC).", "single points in four functionals, with PBE0's charges and bond orders, in the DFT code, 4 runs (2 to 5 atoms): 10 to 225 s each on 4 vCPUs (AMD EPYC).", "PBE0 single points without and with spin–orbit coupling, in the DFT code, 4 runs (2 to 5 atoms): 3 to 15 s each on 4 vCPUs (AMD EPYC).", "CCSD(T) in a triple-zeta basis, and MP2 in a quadruple-zeta one, in the DFT code, 2 runs (4 to 5 atoms): 58 to 104 s each on 16 vCPUs (AMD EPYC, Intel Xeon).", "CCSD(T) in a triple-zeta basis, and MP2 in a quadruple-zeta one, in the DFT code, 2 runs (2 to 3 atoms): 3 s each on 4 vCPUs (AMD EPYC).", "search for the saddle point, with the learned potential OrbMol-v2 (7 atoms): 91 s on 4 vCPUs (AMD EPYC).", "PBE0-D3(BJ) saddle search and vibrations, in the DFT code (7 atoms): 1,330 s on 8 vCPUs (AMD EPYC).", "ωB97M-V saddle search, relaxations and vibrations, in the DFT code (7 atoms): 1,553 s on 8 vCPUs (AMD EPYC)."]}